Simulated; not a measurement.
{"formula": "PbGeTe2", "space_group": "R-3m", "property": "orbital make-up of the electronic states", "method": {"name": "r²SCAN+rVV10, with Löwdin's projections of the states", "program": "our DFT code", "known_error": "In our tests on 61 crystals, our DFT code and VASP agreed within 0.05 eV on a centre and 1 point on a share nine times in ten, but another choice of orbitals often changes a share by 10 to 60% of itself, and typically moves a centre by 0.1 eV, or by 0.3 for an early metal's d and 0.7 for a metal's p."}, "notes": ["Our DFT code projects the states on free atoms' orbitals, made orthogonal by Löwdin's method, and our own script averages over energy, so counts and shares are approximate.", "A shell's centre is the mean energy of the middle 80% of its filled states, over all its element's atoms, and its marks are the means around their 10% and 90% points. Its count includes its share of the bonds, so a formally empty shell has one too.", "Energies are from the valence-band top, and states are counted down to −17 eV. A shell may have gaps between its marks, so its centre is a mean and needn't be a level. Weight in a distant band can pull a mark far out, and the centre too.", "The shares of the highest filled and the lowest empty state are means over any states that are degenerate with them. Those within 0.3 eV can differ, since a flatter band nearby can outweigh that state.", "The rest of the states lies in shells that aren't named, such as most elements' outer s, or in no orbital, as between the atoms.", "These states are calculated without spin–orbit coupling, which would split Pb 6p and Te 5p, and could mix or swap the make-up of the band edges.", "The remaining notes are on the crystal's structure and ground state.", "The ground state's two gaps alone don't show whether spin–orbit coupling has inverted the bands.", "Without spin–orbit coupling, the gap in r²SCAN+rVV10 of a compound of Pb, Bi or Po can be far wider than the real one, as it is in PbTe and Bi₂Te₃.", "With spin–orbit coupling a gap in r²SCAN+rVV10 is usually too narrow, unless the bands are inverted, so it needn't be nearer the real one than the gap without."], "structure": {"cell": {"a": 4.377, "c": 21.758}, "sites": [["Pb", "3a", 0, 0, 0], ["Ge", "3b", 0, 0, 0.5], ["Te", "6c", 0, 0, 0.2415]], "relaxed_in": "r²SCAN+rVV10", "starting_structure": "a calculated one from the Alexandria database"}, "values": {"filled_shells": {"Pb 6s": {"electrons_per_atom": 1.9, "centre_eV": -7.9, "lower_mark_eV": -10.3, "upper_mark_eV": -2.5}, "Pb 6p": {"electrons_per_atom": 1.9, "centre_eV": null, "lower_mark_eV": null, "upper_mark_eV": -1.1}, "Ge 4s": {"electrons_per_atom": 1.9, "centre_eV": -7.23, "lower_mark_eV": -10.7, "upper_mark_eV": -1.0}, "Ge 4p": {"electrons_per_atom": 2.1, "centre_eV": null, "lower_mark_eV": null, "upper_mark_eV": -1.5}, "Te 5s": {"electrons_per_atom": 1.8, "centre_eV": -11.07, "lower_mark_eV": -12.3, "upper_mark_eV": -6.9}, "Te 5p": {"electrons_per_atom": 4.3, "centre_eV": -2.53, "lower_mark_eV": -6.2, "upper_mark_eV": -0.7}}, "shares_within_0.3_eV_of_the_valence_band_top_percent": {"Te 5p": 67, "Ge 4s": 12, "Pb 6s": 10, "Ge 4p": 5, "Pb 6p": 4, "Te 5s": 1, "the rest": 2}, "shares_within_0.3_eV_of_the_conduction_band_bottom_percent": {"Pb 6p": 47, "Ge 4p": 35, "Te 5s": 10, "Te 5p": 4, "the rest": 4}, "shares_of_the_highest_filled_state_percent": {"Te 5p": 66, "Ge 4s": 17, "Pb 6s": 14, "the rest": 2}, "shares_of_the_lowest_empty_state_percent": {"Pb 6p": 50, "Ge 4p": 32, "Te 5s": 14, "Te 5p": 1, "the rest": 3}}, "ground_state": {"method": "r²SCAN+rVV10", "program": "our DFT code", "energy_above_hull_meV_per_atom": 50, "magnetic_order": "none"}, "notes_on_the_results": {"notes": ["Part of Pb 6p lies far down, among the s bands, which pull its lower mark down to −10.7 eV, and can pull its centre too, which comes out at −3.55 eV, so neither is given as a value.", "Part of Ge 4p lies far down, among the s bands, which pull its lower mark down to −10.3 eV, and can pull its centre too, which comes out at −3.79 eV, so neither is given as a value."]}, "run_times": {"this_property": ["Our DFT code, r²SCAN+rVV10 single point with density of states (4 atoms, 8×8×8 k-mesh, 15×15×15 k-mesh for the density of states): 22 s on 16 vCPUs (Intel Xeon)."]}}